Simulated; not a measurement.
{"formula": "Hf3SiO8", "space_group": "P-43m", "property": "Seebeck coefficient against doping and temperature", "of": {"carriers": "electrons"}, "method": {"name": "Boltzmann equation at a constant relaxation time, on r²SCAN's bands with spin–orbit coupling", "program": "The DFT code and BoltzTraP2 26.3.1"}, "notes": ["BoltzTraP2 interpolated the bands from 72 k-points that symmetry leaves distinct, and misses further points near the edges by about 1 meV.", "Each mass is that of one parabolic band with as many electrons and the same conductivity or Seebeck coefficient.", "While one sign of carrier conducts, the coefficient depends on how the relaxation time changes with energy, and not on its length. The second set of values has scattering in proportion to the density of states, which in doped crystals missed measurements by more, nearly always falling short, and sometimes had the wrong sign.", "Doping only moves the Fermi level in the static crystal's bands, which is crude at 10²¹ per cm³. Phonon drag and polarons are left out, and whether the crystal can be so doped or so heated isn't calculated.", "The remaining notes are on the crystal's structure and ground state.", "The gap in r²SCAN is typically 20 to 30% too narrow, by our tests."], "caution": "Some of these results are doubtful; see the notes after them.", "structure": {"cell": {"a": 4.998}, "sites": [["Hf", "3c", 0, 0.5, 0.5], ["Si", "1a", 0, 0, 0], ["O", "4e", 0.193, 0.193, 0.193], ["O", "4e", 0.6957, 0.6957, 0.6957]], "relaxed_in": "r²SCAN", "starting_structure": "a calculated one from the Alexandria database"}, "values": {"net_doping_per_cm3": [1e+18, 1e+19, 1e+20, 1e+21], "seebeck_coefficient_microvolt_per_K": {"300 K": [-657, -459, -264, -100], "600 K": [-747, -548, -352, -166], "900 K": [-795, -596, -399, -206]}, "seebeck_coefficient_with_scattering_by_density_of_states_microvolt_per_K": {"300 K": [-605, -407, -214, -57], "600 K": [-687, -489, -292, -108], "900 K": [-736, -538, -340, -148]}, "conductivity_over_relaxation_time_1e18_per_ohm_m_s": {"300 K": [0.012, 0.12, 1.1, 11], "600 K": [0.01, 0.1, 1.0, 9.4], "900 K": [0.0084, 0.084, 0.83, 7.7]}, "fermi_level_above_the_conduction_band_bottom_eV": {"300 K": [-0.13, -0.08, -0.01, 0.09], "600 K": [-0.33, -0.21, -0.08, 0.06], "900 K": [-0.54, -0.37, -0.19, 0.01]}, "conductivity_mass_in_electron_masses": {"300 K": [2.4, 2.4, 2.5, 2.6], "600 K": [2.8, 2.8, 2.8, 3.0], "900 K": [3.3, 3.4, 3.4, 3.6]}, "seebeck_mass_in_electron_masses": {"300 K": [3.5, 3.5, 3.5, 3.6], "600 K": [3.6, 3.6, 3.6, 3.6], "900 K": [3.4, 3.4, 3.4, 3.4]}, "highest_power_factor_over_relaxation_time_1e10_W_per_m_K2_s": {"300 K": 11, "600 K": 26, "900 K": 33}, "doping_at_that_power_factor_per_cm3": {"300 K": 5e+20, "600 K": 1e+21, "900 K": 1e+21}, "seebeck_coefficient_at_that_power_factor_microvolt_per_K": {"300 K": -137, "600 K": -166, "900 K": -206}, "gap_of_these_bands_eV": 4.8}, "ground_state": {"method": "r²SCAN", "program": "dft", "energy_above_hull_meV_per_atom": 69, "magnetic_order": "none"}, "notes_on_the_results": {"notes": ["The bands have a gap of 4.80 eV, against a gap of 4.81 eV without spin–orbit coupling.", "Within 0.3 eV of their bottom, the conduction bands have minima at Γ (one valley, shared by 2 bands).", "The highest power factor is sought among the dopings of 10¹⁷ to 10²¹ per cm³ that give the coefficient the carriers' own sign, and leave the Fermi level within 0.5 eV of the gap. At 600 and 900 K it is still rising at one of those limits."], "on_the_method": {"known_error": "In our only tests with gaps over 1 eV in r²SCAN, on three oxides and TiCoSb, whose gaps reach 2.2 eV, it fell short of all 14 measured coefficients, typically by a third."}}, "run_times": {"this_property": ["r²SCAN+SOC single point with band energies, 2 runs (12 atoms, 5×5×5 k-mesh): 13 s (bands at 28 k-points) and 28 s (bands at 80 k-points) on 16 vCPUs (AMD EPYC).", "BoltzTraP2, band interpolation and Boltzmann transport (12 atoms, 18 bands, 72 irreducible k-points): 9 s on 4 vCPUs (AMD EPYC).", "BoltzTraP2, band interpolation and search for valleys (12 atoms, 18 bands, 72 irreducible k-points): 4 s on 4 vCPUs (AMD EPYC).", "Together these used 12 vCPU-minutes."]}}